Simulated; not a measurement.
{"formula": "KCd4P3", "space_group": "R-3m", "property": "relaxed structure and formation energy", "method": {"name": "r²SCAN", "program": "dft", "known_error": "On compounds other than oxides and halides in our tests, it missed measured formation enthalpies by 0.06 eV per atom and volumes by 1.6% on average. Its competing phases and elements may have used any of our builds. Put on one zero, their energies agreed within 0.13 meV per atom in nine of ten, but about one magnetic run in fifty ended in another state."}, "notes": ["The hull is built from a list of measured and predicted phases of these elements, in the same method. Most of those were relaxed by a learned potential and then loosely by DFT, which in a few left the potential's cell as it was.", "A label such as Cd1 counts that element's sites, in the structure's order.", "The formation energy is relative to bcc K, hcp Cd and black P (measured enthalpies usually start from red P or else from white P, which lies higher).", "Our list of phases has no other structure of this formula, so none was compared."], "caution": "Some of these results are doubtful; see the notes after them.", "values": {"formation_energy_eV_per_atom": -0.307, "energy_above_hull_meV_per_atom": 0, "cohesive_energy_eV_per_atom": 2.22, "band_gap_eV": 0.34, "gap_is_direct": true, "least_direct_gap_eV": 0.34, "density_g_per_cm3": 4.92, "volume_Å3_per_atom": 24.54, "magnetic_order": "none", "dimensions_of_bonding": 3, "is_polar": false, "nearest_neighbours_Å": {"Cd–P": 2.56, "K–P": 3.37}, "neighbours": {"K": "6 P at 3.37 Å [KP₆ octahedron, angles 81 to 99°]", "Cd1": "4 P (1 at 2.58 and 3 at 2.76 Å) and 6 Cd (3 at 3.30 and 3 at 3.38 Å) [CdP₄ tetrahedron, angles 105 to 114°]", "Cd2": "4 P (3 at 2.56 and 1 at 3.25 Å) and 3 Cd at 3.30 Å [CdP₄ tetrahedron, uneven bonds, angles 100 to 117°]", "P1": "8 Cd (6 at 2.76 and 2 at 3.25 Å)", "P2": "4 Cd (3 at 2.56 and 1 at 2.58 Å) and 3 K at 3.37 Å"}, "shortest_distances_of_other_pairs_Å": {"K–Cd": 3.69}, "lowest_mixture_of_other_formulas": [{"formula": "Cd3P2", "space_group": "P4_2/nmc", "share_of_atoms": 0.625, "formation_energy_eV_per_atom": -0.15, "structure_is_from": "the Materials Project"}, {"formula": "KCdP", "space_group": "P4/nmm", "share_of_atoms": 0.375, "formation_energy_eV_per_atom": -0.483, "structure_is_by_analogy": true}], "energy_above_that_mixture_meV_per_atom": -32}, "measured": ["Measured at 200 K: a = 4.353 Å and c = 35.381 Å (He et al., Inorganic Chemistry, 2011; COD 4326069). The relaxed volume is 1.4% larger. In the measured cell, the relaxed fractional coordinates put every atom within 0.03 Å of its measured place.", "Measured: volume 24.20 Å³/atom (200 K, diffraction)."], "structure": {"cell": {"a": 4.366, "c": 35.675}, "sites": [["K", "3a", 0, 0, 0], ["Cd", "6c", 0, 0, 0.1982], ["Cd", "6c", 0, 0, 0.409], ["P", "3b", 0, 0, 0.5], ["P", "6c", 0, 0, 0.2706]], "relaxed_in": "r²SCAN", "before_relaxation": {"source": "a measured one from the Crystallography Open Database", "space_group": "R-3m", "cell": {"a": 4.353, "c": 35.381}, "sites": [["K", "3a", 0, 0, 0], ["Cd", "6c", 0, 0, 0.1982], ["Cd", "6c", 0, 0, 0.4097], ["P", "3b", 0, 0, 0.5], ["P", "6c", 0, 0, 0.271]]}}, "notes_on_the_results": {"notes": ["A learned potential took the relaxation's first steps, and DFT finished it. Its relaxation looked for no distortion of lower symmetry, except any that an order of spins or orbitals brings. A separate calculation of its harmonic phonons, in the same method, gave an imaginary mode. That may mean that the crystal would distort at 0 K. These values are for the structure as given.", "With a gap as narrow as this crystal's, r²SCAN can put the wrong valley lowest, as it does in Ge.", "Through its 4 P, Cd1 shares edges with 6 Cd, and corners with 12 Cd (Cd–P–Cd 105 to 180°). Through its 4 P, Cd2 shares edges with 3 Cd, and corners with 10 Cd (Cd–P–Cd 114 to 180°). That count leaves out K.", "The relaxed crystal is itself among the listed phases, one from the Materials Project, and the Materials Project or the COD lists a sample in its space group.", "No moments survive from a start with parallel spins.", "The band gap is direct, at Γ.", "In r²SCAN, a gap as narrow as this crystal's is often half the real one, or less."]}, "run_times": {"relaxation_and_ground_state": ["r²SCAN single point, 5 runs (8 atoms): from 7 s (100 k-points, light settings) to 15 s (392 k-points) on 4 vCPUs (AMD EPYC), summing to 49 s.", "r²SCAN relaxation (8 atoms, 98 k-points, 4 steps): 11 s on 4 vCPUs (AMD EPYC).", "r²SCAN single point with band energies, 2 runs (8 atoms, 121 k-points): 8 s (bands at 7 k-points) and 16 s (bands at 94 k-points) on 4 vCPUs (AMD EPYC).", "Together these used 5.6 vCPU-minutes."]}}